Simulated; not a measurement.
{"property": "formation energy and charge levels of a defect in a 2D semiconductor or insulator", "host": "monolayer GaSe (GaSe type)", "formula": "GaSe", "defect": "Na on a site of Ga beside an adatom of H", "symbol": "Na_Ga–H_ad", "series": ["Atoms on a site of Ga, beside an adatom of H, in monolayer GaSe, with what is put in changing", "Monolayers with Na on the site of a cation beside H as an adatom, with the host changing"], "method": "Plane-wave PAW DFT in our DFT code, on a free-standing monolayer that repeats only in its plane, with no symmetry and no vibrations. r²SCAN+rVV10 made 98 rough relaxations in a cell of 48 sites at one k-point, from different sites, remade bonds, random moves and net spins, and from the lowest neutral shapes among 120 relaxations in a learned potential. The search had no starts from the learned potential PET-MAD. In 3,051 other cases its starts gave a neutral form over 0.1 eV (4% of a typical gap) below the other first starts' in 1.0%, and such a form of another defect in 2.4%. That test covered only neutral states. r²SCAN+rVV10 relaxed the lowest few at each charge in the main cell of 144 sites at Γ, and HSE06, which has no dispersion here, relaxed the lowest few of those, and each charge's shape at the next. r²SCAN+rVV10 also tried HSE06's lowest. rev-vdW-DF2 relaxed only r²SCAN+rVV10's lowest, or failing that HSE06's. Each of these three functionals has its own lattice, which is held. Forces were brought under 0.025 eV/Å. The charges from −2 to +2 were tried. The screened hybrid is a single point on HSE06's structure. It is r²SCAN with a share of exact exchange that follows the sheet's calculated screening, from 13% at short range to 100% at long range. Spin–orbit coupling is only in the values that name it, which are single points with any moment along the normal. Each listed charge's lowest state in the main cell was tested by our DFT code's search for lower electronic states. A charged cell is corrected to a lone defect by our own form of the dielectric-slab correction (after Komsa and others, Phys. Rev. X 4, 031044), with r²SCAN+rVV10's static polarisabilities and the far atoms' potentials.", "lab_check_and_known_error": "This kind missed its lab check for levels, sites and ionisation energies, and passed it for the type of doping. The levels were measured by tunnelling in Mo and W dichalcogenides on substrates, while these sheets are free, and are themselves uncertain by 0.1 to 0.35 eV. With spin–orbit shifts added, HSE06's one-electron levels missed 21 measured depths by 0.30 eV on average (14% of the gap, against a mark of 10%), mostly by being shallower, and ordered 87% of clearly different pairs rightly. Its charge transition levels missed 12 by 0.29 eV (15%), the screened hybrid's by 0.27 (14%), and both ordered only 55% rightly. HSE06 had the measured type of doping in 24 of 26 cases, and the site, shape or spin in 10 of 14, some of them measured on thicker crystals, and two hosts' ionisation energies missed by 3% on average. Before doubtful measurements were set aside those were 25 of 29, 10 of 15 and, for three hosts, 6%. No formation energy was checked against a measurement. In r²SCAN+rVV10, and mostly in Mo and W dichalcogenides, a cell about twice as large moved formation energies and levels by 0.02 eV on average (under 1% of the mean energy or gap), though a shallow carrier's can move by 0.2. In that functional VASP repeated 49 formation energies to 0.02 eV on average (0.7% of their mean size), and 99 levels to under 0.01 eV (0.3% of the gap). In 59 cases from across this kind, a search with three times the starts found an HSE06 state that was over 0.1 eV lower (4% of a typical gap) at 10 of 195 charges, by up to 0.85 eV, though at none in a Mo or W dichalcogenide.", "definitions": "A defect counts as named while its guests stay near their sites and no other atom leaves its own by most of a bond. Other defects of the same atoms, such as swaps, weren't searched in full. Charge transition levels are thermodynamic, between the lowest shapes and spins found at each charge, and include the weakly screened energy of charging a sheet in vacuum. Of the band gaps, only the screened hybrid's and G₀W₀'s have that energy too, so a level just beyond another method's edge (a negative depth) can be inside a free sheet's gap. The screened hybrid's depths can be a few tenths of an eV too large, as its gap is mostly wider than G₀W₀'s and lacks spin–orbit coupling. A substrate or a dielectric would narrow the gap, and make donors and acceptors shallower. A carrier spreads over the cell if its mean weight on the outer half of the atoms is over 60% of that on all. A charge that is only such a carrier isn't counted, and a method that doesn't hold a charge has no value for its levels. A defect that is positive at mid-gap acts as a donor, and one that is negative as an acceptor, while a neutral one may still be a deep trap. There two charges are given where a level lies within 0.1 eV, and a neutral defect's spread carrier counts as given up. The screening length is 2π times the in-plane polarisability. One-electron levels are Kohn–Sham eigenvalues above that method's valence band, aligned by the far atoms with no charge correction. They're among the ten bands on either side of the last filled one, less those that spread over the cell. Without spin or spin–orbit coupling each holds two electrons. HSE06's solid reservoirs have r²SCAN+rVV10's cells, which are scaled to its own minimum unless they hold layers, chains or molecules. In a limit that is rich in one of the host's elements, the monolayer sets the other's, and no further compound is considered. A method in which the monolayer is unstable against its elements has no such limits. Heights count from the bent sheet, and nearest atoms are in Å from the defect's middle, with z along the normal. Moments are Hirshfeld's. A small v is a vacancy.", "notes": ["In HSE06 and r²SCAN+rVV10 neutral Na_Ga–H_ad is metastable, since the same atoms are lower as another defect, which is described at the end. No barrier between them was calculated, and no other neutral value is of that form.", "Na_Ga–H_ad(0) is counted, in r²SCAN+rVV10 and the runs that start from it, with another shape. There: One Ga lies 1.90 Å outwards from a site of Ga, with 1 H at 1.54 Å, 3 Se at 2.42 (×2) and 2.44 Å and 1 Na at 3.31 Å. One Na lies 1.03 Å inwards and 0.10 Å sideways from a site of Ga, with 4 Se at 2.92 (×3) and 3.27 Å and 1 Ga at 3.31 Å. One H lies 2.28 Å beyond the sheet's outer plane of atoms, in line with a site of Ga along the normal, with 1 Ga at 1.54 Å. The two sites are 2.44 Å apart, one above the other. The Na and the H are 4.84 Å apart.", "At the charge +2, r²SCAN+rVV10 didn't hold a further hole at the defect.", "In r²SCAN+rVV10 the level to the charge -2 lies well inside the conduction band, and isn't listed."], "host_values": {"lattice_constants_Å": {"HSE06": [3.776], "r²SCAN+rVV10": [3.751], "rev-vdW-DF2": [3.793]}, "bonds_in_HSE06_Å": {"Ga–Ga": [2.46], "Ga–Se": [2.47]}, "band_gap_eV": {"HSE06": 2.85, "screened hybrid": 3.74, "r²SCAN+rVV10": 2.59, "rev-vdW-DF2": 1.86, "r²SCAN+rVV10 with spin–orbit coupling": 2.57, "G₀W₀ from r²SCAN, on HSE06's structure": 3.68}, "valence_band_from_the_vacuum_eV": {"HSE06": -6.31, "screened hybrid": -6.79, "r²SCAN+rVV10": -6.08, "rev-vdW-DF2": -6.02, "r²SCAN+rVV10 with spin–orbit coupling": -6.06}, "static_screening_length_in_r²SCAN+rVV10_Å": 37.5, "carriers_trapped_by_the_perfect_sheet": {"about": "In the same cells and methods, the sheet with no defect was searched for a pair of holes or of electrons that traps itself, from joined atoms and broken bonds, and in HSE06 for a single carrier, from a few distortions. A positive depth means that they are lower trapped than in the band, and a negative one that the state is metastable. No barrier to trapping was calculated, and none of this was checked against a measurement.", "states": [{"carriers": "two electrons", "structure_in_HSE06": "One Ga lies 0.44 Å inwards and 0.91 Å sideways from a site of Ga, with 2 Ga at 2.42 and 2.65 Å and 2 Se at 2.49 Å. From it, that site's other neighbours are 1 Se at 3.48 Å. One Ga lies 0.45 Å inwards and 0.92 Å sideways from a site of Ga, with 2 Ga at 2.42 and 2.65 Å and 2 Se at 2.48 and 2.50 Å. From it, that site's other neighbours are 1 Se at 3.50 Å. Those two sites are 4.51 Å apart.", "transition": "(0/-2)", "below_the_conduction_band_eV": {"HSE06": -0.55, "screened hybrid": -0.11, "r²SCAN+rVV10": -0.57}}, {"carriers": "a hole", "structure_in_HSE06": "No bond is made or broken. The largest moment is 0.08 μB, on Se.", "transition": "(+1/0)", "above_the_valence_band_eV": {"HSE06": -0.27, "screened hybrid": 0.17}}, {"carriers": "two holes", "structure_in_HSE06": "Of the host's atoms, these have drawn apart: Ga–Ga from 2.46 to 4.26 Å.", "transition": "(+2/0)", "above_the_valence_band_eV": {"HSE06": -0.57, "screened hybrid": -0.21, "r²SCAN+rVV10": -0.91}}]}, "formation_energy_eV_per_formula_unit": {"HSE06": -1.42, "r²SCAN+rVV10": -1.26, "rev-vdW-DF2": -1.06}}, "formation_energy_when_neutral_eV": {"caution": "Some of these results are doubtful; see the notes after them.", "from bcc Na, H₂ gas and solid Ga (Cmce)": {"HSE06": 1.73, "r²SCAN+rVV10": 1.54, "rev-vdW-DF2": 1.49}, "on the two limits": "They are lower bounds, since a guest's own compounds with the host's elements may form first, which can raise them by several eV.", "Ga-rich, with Na from bcc Na and H from H₂ gas": {"HSE06": 1.73, "r²SCAN+rVV10": 1.54, "rev-vdW-DF2": 1.49}, "Se-rich, with Na from bcc Na and H from H₂ gas": {"HSE06": 0.31, "r²SCAN+rVV10": 0.28, "rev-vdW-DF2": 0.43}, "notes_on_the_results": {"caution": ["At the charge 0, r²SCAN+rVV10 has another shape or spin than HSE06, and rev-vdW-DF2 starts from that. At the charge 0 the same atoms were 0.3 eV lower as another defect, in HSE06, which isn't counted."]}}, "energy_to_part_it_into_its_two_neutral_defects_eV": {"HSE06": 1.38, "r²SCAN+rVV10": 1.51, "rev-vdW-DF2": 1.32}, "charge_with_the_Fermi_level_at_mid_gap": {"HSE06": "-1", "screened hybrid": "-1", "r²SCAN+rVV10": "-1", "rev-vdW-DF2": "-1"}, "charges_stable_within_the_gap": {"HSE06": [1, -1], "screened hybrid": [1, -1]}, "charge_transition_levels": [{"transition": "(+1/0)", "caution": "Some of these results are doubtful; see the notes after them.", "from_the_vacuum_eV": {"HSE06": -5.39, "screened hybrid": -5.51, "r²SCAN+rVV10": -5.56, "rev-vdW-DF2": -5.55, "r²SCAN+rVV10 with spin–orbit coupling": -5.57}, "above_the_valence_band_eV": {"HSE06": 0.92, "screened hybrid": 1.28, "r²SCAN+rVV10": 0.52, "rev-vdW-DF2": 0.47, "r²SCAN+rVV10 with spin–orbit coupling": 0.49}, "below_the_conduction_band_eV": {"HSE06": 1.93, "screened hybrid": 2.46, "r²SCAN+rVV10": 2.07, "rev-vdW-DF2": 1.39, "r²SCAN+rVV10 with spin–orbit coupling": 2.08}, "notes_on_the_results": {"caution": ["At the charge 0, r²SCAN+rVV10 has another shape or spin than HSE06, and rev-vdW-DF2 starts from that. At the charge 0 the same atoms were 0.3 eV lower as another defect, in HSE06, which isn't counted. In HSE06 the charge 0 is never the lowest (negative U)."]}}, {"transition": "(0/-1)", "caution": "Some of these results are doubtful; see the notes after them.", "from_the_vacuum_eV": {"HSE06": -5.68, "screened hybrid": -5.73, "r²SCAN+rVV10": -5.6, "rev-vdW-DF2": -5.58, "r²SCAN+rVV10 with spin–orbit coupling": -5.58}, "above_the_valence_band_eV": {"HSE06": 0.63, "screened hybrid": 1.06, "r²SCAN+rVV10": 0.48, "rev-vdW-DF2": 0.44, "r²SCAN+rVV10 with spin–orbit coupling": 0.47}, "below_the_conduction_band_eV": {"HSE06": 2.21, "screened hybrid": 2.68, "r²SCAN+rVV10": 2.11, "rev-vdW-DF2": 1.42, "r²SCAN+rVV10 with spin–orbit coupling": 2.1}, "notes_on_the_results": {"caution": ["At the charge 0, r²SCAN+rVV10 has another shape or spin than HSE06, and rev-vdW-DF2 starts from that. At the charge 0 the same atoms were 0.3 eV lower as another defect, in HSE06, which isn't counted. At the charge -1 the same atoms were 0.2 eV lower as another defect, in r²SCAN+rVV10's rough search, which isn't counted. In HSE06 the charge 0 is never the lowest (negative U)."]}}, {"transition": "(+1/-1)", "caution": "Some of these results are doubtful; see the notes after them.", "from_the_vacuum_eV": {"HSE06": -5.53, "screened hybrid": -5.62, "r²SCAN+rVV10": -5.58, "rev-vdW-DF2": -5.56, "r²SCAN+rVV10 with spin–orbit coupling": -5.58}, "above_the_valence_band_eV": {"HSE06": 0.78, "screened hybrid": 1.17, "r²SCAN+rVV10": 0.5, "rev-vdW-DF2": 0.46, "r²SCAN+rVV10 with spin–orbit coupling": 0.48}, "below_the_conduction_band_eV": {"HSE06": 2.07, "screened hybrid": 2.57, "r²SCAN+rVV10": 2.09, "rev-vdW-DF2": 1.41, "r²SCAN+rVV10 with spin–orbit coupling": 2.09}, "notes_on_the_results": {"caution": ["At the charge -1 the same atoms were 0.2 eV lower as another defect, in r²SCAN+rVV10's rough search, which isn't counted."]}}], "agreement_of_the_methods": "HSE06, r²SCAN+rVV10 and rev-vdW-DF2 agree on the sign of the formation energy from the elements, and span 0.24 eV, or 14% of the largest. HSE06, screened hybrid, r²SCAN+rVV10 and rev-vdW-DF2 agree on its charge at mid-gap. From the vacuum, the 4 functionals' (+1/0) levels span 0.17 eV, or 6% of HSE06's gap. From the vacuum, the 4 functionals' (0/-1) levels span 0.15 eV, or 5% of HSE06's gap. From the vacuum, the 4 functionals' (+1/-1) levels span 0.09 eV, or 3% of HSE06's gap.", "states": [{"charge": 1, "method": "HSE06", "net_spin_μB": 0, "structure": "One Ga lies 1.10 Å outwards and 0.07 Å sideways from a site of Ga, with 3 Se at 2.32 Å and 1 Na at 3.12 Å. One Na lies 0.54 Å inwards and 0.63 Å sideways from a site of Ga, with 3 Se at 2.74 (×2) and 2.92 Å and 3 Ga at 3.12 and 3.35 (×2) Å. One H lies 0.92 Å beyond the sheet's outer plane of atoms, in line with a site of Se along the normal, with 1 Se at 1.47 Å. The two sites are 2.46 Å apart, one above the other. The Na and the H are 3.71 Å apart.", "Bader_charges_e": ["Ga +1.01", "Na +0.83", "H -0.01"], "one_electron_levels_in_the_gap_eV": {"HSE06": ["2.30: empty, 60% on Ga, 38% on Se", "2.62: empty, 48% on Se, 40% on Ga, 11% on Na", "2.84: empty, 60% on Ga, 39% on Se"], "r²SCAN+rVV10 with spin–orbit coupling": ["1.90 (×2): empty", "2.15 (×2): empty", "2.45 (×2): empty", "2.50 (×2): empty"]}, "charge_correction_eV": 0.76, "nearest_atoms": ["Ga 0.38 0.22 -2.31", "Na 0.99 0.56 0.73", "H -1.37 -0.79 3.25", "Se -1.38 -0.79 1.79", "Se 0.44 2.55 -2.30", "Se 2.42 -0.89 -2.29", "Se -1.63 -0.94 -2.46", "Se 0.42 2.57 2.51", "Se 2.43 -0.92 2.52", "Ga -3.51 0.35 1.17", "Ga -1.45 -3.21 1.17", "Ga 4.24 0.20 1.43", "Ga 2.29 3.58 1.42", "Ga -1.40 3.56 1.34", "Ga 2.38 -2.99 1.34", "Ga 4.33 0.33 -1.05", "Ga 2.45 3.59 -1.05"], "next_states_found": [{"higher_by_eV": {"HSE06": 0.08}, "net_spin_μB": 0, "structure": "One Ga lies 1.24 Å outwards and 0.08 Å sideways from a site of Ga, with 3 Se at 2.33 Å and 1 Na at 2.99 Å. One Na lies 0.86 Å inwards and 0.85 Å sideways from a site of Ga, with 4 Se at 2.77 (×2) and 3.40 (×2) Å and 3 Ga at 2.99 and 3.25 (×2) Å. From it, that site's other neighbours are 1 Se at 3.97 Å. One H lies 1.00 Å outwards and 1.03 Å sideways from a site of Ga, with 1 Se at 1.47 Å. The two sites are 2.46 Å apart, one above the other. The Na and the H are 2.64 Å apart."}]}, {"charge": 0, "method": "HSE06", "net_spin_μB": 1, "structure": "One Na lies 0.16 Å outwards and 0.39 Å sideways from a site of Ga, with 3 Se at 2.67 (×2) and 2.80 Å and 1 Ga at 2.97 Å. One H lies 1.19 Å beyond the sheet's outer plane of atoms, leaning from its nearest atom, with 1 Se at 1.47 Å. The Na and the H are 3.89 Å apart.", "largest_moments_μB": ["Ga 0.42", "Se 0.13", "Se 0.13", "Se 0.12", "Na 0.09"], "Bader_charges_e": ["Na +0.80", "H -0.02"], "one_electron_levels_in_the_gap_eV": {"HSE06": ["0.35: up, filled, 51% on Se, 38% on Ga, 10% on Na", "1.92: down, empty, 44% on Ga, 43% on Se, 12% on Na"], "r²SCAN+rVV10 with spin–orbit coupling": ["0.04 (×2): filled", "0.10 (×3): filled", "0.15: empty"]}, "nearest_atoms": ["Na 1.41 0.82 1.44", "H -1.41 -0.82 3.56", "Se -0.92 -0.53 2.21", "Se 1.05 3.14 2.71", "Se 3.24 -0.66 2.71", "Ga 1.06 0.61 -1.50", "Ga -0.84 -2.82 1.19", "Ga -2.86 0.69 1.20", "Se -2.73 -3.78 2.38", "Se -4.65 -0.47 2.38", "Ga 4.86 0.54 1.40", "Ga 2.89 3.94 1.40", "Ga -0.74 3.94 1.34", "Ga 3.04 -2.61 1.34"], "next_states_found": [{"higher_by_eV": {"HSE06": 0.05}, "net_spin_μB": 1, "structure": "One Ga lies 1.93 Å outwards and 0.05 Å sideways from a site of Ga, with 1 H at 1.55 Å and 3 Se at 2.42 (×2) and 2.48 Å. One Na lies 0.75 Å inwards and 0.23 Å sideways from a site of Ga, with 4 Se at 2.84 (×2), 2.88 and 2.91 Å. One H lies 2.31 Å beyond the sheet's outer plane of atoms, in line with a site of Ga along the normal, with 1 Ga at 1.55 Å. The two sites are 2.46 Å apart, one above the other. The Na and the H are 5.18 Å apart."}, {"higher_by_eV": {"HSE06": 0.09}, "net_spin_μB": 1, "structure": "One Ga lies 1.95 Å outwards and 0.07 Å sideways from a site of Ga, with 3 Se at 2.48 (×2) and 2.50 Å and 1 Na at 3.37 Å. One Na lies 1.06 Å inwards and 0.39 Å sideways from a site of Ga, with 6 Se at 2.88 (×2), 3.01, 3.24 and 3.38 (×2) Å and 1 Ga at 3.37 Å. One H lies 1.05 Å beyond the sheet's outer plane of atoms, leaning from its nearest atom, with 1 Se at 1.47 Å. The two sites are 2.46 Å apart, one above the other. The Na and the H are 4.53 Å apart."}]}, {"charge": -1, "method": "HSE06", "net_spin_μB": 0, "structure": "One Ga lies 1.93 Å outwards from a site of Ga, with 1 H at 1.55 Å and 3 Se at 2.43 and 2.45 (×2) Å. One Na lies 0.60 Å inwards and 0.13 Å sideways from a site of Ga, with 4 Se at 2.84 (×3) and 2.94 Å. One H lies 2.31 Å beyond the sheet's outer plane of atoms, leaning from its nearest atom, with 1 Ga at 1.55 Å. The two sites are 2.46 Å apart, one above the other. The sheet bends by 0.2 Å across the cell. The Na and the H are 5.31 Å apart.", "Bader_charges_e": ["Ga +1.16", "Na +0.84", "H -0.34"], "one_electron_levels_in_the_gap_eV": {"HSE06": ["0.09 (×3): filled, 65% on Se, 34% on Ga"], "r²SCAN+rVV10 with spin–orbit coupling": ["0.04 (×2): filled", "0.10 (×2): filled", "0.16 (×4): filled"]}, "charge_correction_eV": 0.74, "nearest_atoms": ["Ga -0.08 0.05 -3.07", "Na 0.00 0.00 0.73", "H 0.19 -0.11 -4.58", "Se 1.58 -0.91 -1.58", "Se -0.12 2.44 -2.52", "Se -2.17 -1.11 -2.52", "Se -0.12 2.28 2.41", "Se -2.04 -1.04 2.41", "Se 1.89 -1.09 2.56", "Ga -1.93 3.31 1.26", "Ga 1.71 3.31 1.30", "Ga -2.01 -3.14 1.30", "Ga -3.84 0.02 1.26", "Ga 1.84 -3.21 1.46", "Ga 3.70 0.01 1.46", "Ga 1.79 3.32 -1.17", "Ga -1.98 -3.21 -1.17", "Ga -2.03 3.33 -1.21", "Ga -3.90 0.09 -1.21"], "next_states_found": [{"higher_by_eV": {"HSE06": 0.03}, "net_spin_μB": 0, "structure": "One Ga lies 1.88 Å outwards from a site of Ga, with 1 H at 1.55 Å and 3 Se at 2.44 Å. One Na lies 0.85 Å inwards from a site of Ga, with 3 Se at 2.90 Å. One H lies 2.28 Å beyond the sheet's outer plane of atoms, in line with a site of Ga along the normal, with 1 Ga at 1.55 Å. The two sites are 2.46 Å apart, one above the other. The Na and the H are 5.04 Å apart."}, {"higher_by_eV": {"HSE06": 0.89}, "net_spin_μB": 0, "structure": "One Na lies 0.63 Å outwards and 0.33 Å sideways from a site of Ga, with 3 Se at 2.66 (×2) and 2.75 Å and 1 Ga at 2.89 Å. One H lies 1.17 Å beyond the sheet's outer plane of atoms, leaning from its nearest atom, with 1 Se at 1.47 Å. The sheet bends by 0.1 Å across the cell. The Na and the H are 3.92 Å apart."}]}], "lowest_neutral_shapes_of_the_search": [{"method": "r²SCAN+rVV10, roughly, in the small cell", "above_the_lowest_eV": 0.0, "net_spin_μB": 1, "structure": "One Ga lies 1.90 Å outwards from a site of Ga, with 1 H at 1.54 Å, 3 Se at 2.42 (×2) and 2.44 Å and 1 Na at 3.33 Å. One Na lies 1.02 Å inwards and 0.16 Å sideways from a site of Ga, with 4 Se at 2.91 (×2), 2.92 and 3.25 Å and 1 Ga at 3.33 Å. One H lies 2.28 Å beyond the sheet's outer plane of atoms, in line with a site of Ga along the normal, with 1 Ga at 1.54 Å. The two sites are 2.44 Å apart, one above the other. The Na and the H are 4.86 Å apart."}, {"method": "r²SCAN+rVV10, roughly, in the small cell", "above_the_lowest_eV": 0.0, "net_spin_μB": 1, "structure": "One Ga lies 1.94 Å outwards from a site of Ga, with 1 H at 1.54 Å and 3 Se at 2.43 Å. One Na lies 0.91 Å inwards and 0.05 Å sideways from a site of Ga, with 4 Se at 2.87, 2.90 (×2) and 2.99 Å. One H lies 2.31 Å beyond the sheet's outer plane of atoms, in line with a site of Ga along the normal, with 1 Ga at 1.54 Å. The two sites are 2.44 Å apart, one above the other. The Na and the H are 5.00 Å apart."}, {"method": "r²SCAN+rVV10, roughly, in the small cell", "above_the_lowest_eV": 0.19, "net_spin_μB": 1, "structure": "One Na lies 0.41 Å sideways from a site of Ga, with 3 Se at 2.66 (×2) and 2.79 Å and 3 Ga at 2.85 and 3.40 (×2) Å. One H lies 1.17 Å beyond the sheet's outer plane of atoms, leaning from its nearest atom, with 1 Se at 1.47 Å. The Na and the H are 3.98 Å apart."}, {"method": "r²SCAN+rVV10, roughly, in the small cell", "above_the_lowest_eV": 0.21, "net_spin_μB": 1, "structure": "One Ga lies 2.02 Å outwards and 0.08 Å sideways from a site of Ga, with 3 Se at 2.48 Å and 1 Na at 3.30 Å. One Na lies 1.20 Å inwards and 0.44 Å sideways from a site of Ga, with 5 Se at 2.88 (×2), 2.97 and 3.21 (×2) Å and 1 Ga at 3.30 Å. From it, that site's other neighbours are 1 Se at 3.46 Å. One H lies 1.02 Å beyond the sheet's outer plane of atoms, leaning from its nearest atom, with 1 Se at 1.47 Å. The two sites are 2.44 Å apart, one above the other. The Na and the H are 4.89 Å apart."}], "the_same_neutral_atoms_as_another_defect": {"lower_by_eV": {"HSE06": 0.33, "r²SCAN+rVV10": 0.44}, "method": "HSE06", "net_spin_μB": 1, "structure": "One Na lies 1.47 Å beyond the sheet's outer plane of atoms, in line with a site of Ga along the normal, with 3 Se at 2.75 (×2) and 2.82 Å. One H lies 1.01 Å inwards and 0.07 Å sideways from a site of Ga, with 1 Ga at 1.54 Å. From it, that site's other neighbours are 3 Se at 3.00, 3.33 and 3.35 Å. The Na and the H are 3.63 Å apart."}, "run_times": ["r²SCAN+rVV10 single point in our DFT code (48 atoms): 17 s on 4 vCPUs (AMD EPYC).", "r²SCAN+rVV10 rough relaxations of the search, up to eight in turn, in our DFT code, 15 runs (49 atoms): 107 to 4,280 s each on 4 vCPUs (AMD EPYC 9755).", "relaxations with a learned potential, and not DFT (49 atoms): 3 s on one shared H100.", "r²SCAN+rVV10 single point in our DFT code, 5 runs (144 to 145 atoms): 81 to 447 s each on 16 vCPUs (AMD EPYC, AMD EPYC 9755).", "r²SCAN+rVV10 relaxation in our DFT code, 14 runs (145 atoms): 278 to 1,392 s each on 16 vCPUs (AMD EPYC 9755, Intel Xeon 6975P-C).", "HSE06 single point in our DFT code (144 atoms): 18 s on one H200.", "HSE06 relaxation in our DFT code, 14 runs (145 atoms): 21 to 82 s each on one H100.", "r²SCAN+rVV10 search for a lower electronic state in our DFT code, 2 runs (145 atoms): 1,168 to 1,290 s each on 16 vCPUs (AMD EPYC 9755).", "HSE06 search for a lower electronic state in our DFT code, 7 runs (145 atoms): 63 to 91 s each on one H100.", "r²SCAN+rVV10 search for a lower electronic state in our DFT code, in which at least one calculation stopped for want of memory, 4 runs (145 atoms): 355 to 475 s each on 16 vCPUs (AMD EPYC 9755).", "r²SCAN+rVV10 search for a lower electronic state in our DFT code, 4 runs (145 atoms): 17 to 20 s each on one H100.", "screened hybrid single point in our DFT code (144 atoms): 58 s on one H200.", "screened hybrid single point with a search for a lower electronic state in our DFT code, 3 runs (145 atoms): 78 to 197 s each on one H100.", "rev-vdW-DF2 single point in our DFT code (144 atoms): 75 s on 16 vCPUs (AMD EPYC).", "rev-vdW-DF2 relaxation with a search for a lower electronic state in our DFT code, 3 runs (145 atoms): 358 to 1,431 s each on 16 vCPUs (AMD EPYC 9755).", "r²SCAN+rVV10 spin–orbit single point in our DFT code (144 atoms): 21 s on one H200.", "r²SCAN+rVV10 spin–orbit single point with a search for a lower electronic state in our DFT code, 3 runs (145 atoms): 20 to 92 s each on one H100."]}